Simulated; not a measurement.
{"formula": "LiZr2(PO4)3", "space_group": "R-3c", "property": "elastic stiffness", "method": {"name": "r²SCAN, from the stresses under strains of about 1% with the atoms relaxed, at 0 K", "program": "dft", "known_error": "In our tests of r²SCAN on semiconductors and insulators without moments, the bulk modulus was typically 6% from the measured one (167 crystals), and the shear modulus 4%, mostly too high (57)."}, "notes": ["The constants are the independent ones, in Voigt's notation, with x along a and y in the plane of a and b.", "The first three moduli are a polycrystal's, as Hill's means of Reuss's and Voigt's bounds, and they give the sound speeds and the Debye temperature. The hydrostatic bulk modulus is a single crystal's, in the limit of zero pressure. The minimum conductivity is Cahill's estimate of what vibrations alone would carry in the same solid fully disordered, at high temperature, and isn't the crystal's.", "An elastically stable crystal can still have unstable vibrations.", "The remaining notes are on the crystal's structure and ground state.", "A real form can lie above another if it is made at high pressure or temperature. DFT can also misrank two forms, as r²SCAN puts rutile above anatase, and hcp Co above bcc.", "The gap in r²SCAN is typically 20 to 30% too narrow, by our tests."], "values": {"bulk_modulus_GPa": 81.3, "shear_modulus_GPa": 44.7, "young_modulus_GPa": 113, "poisson_ratio": 0.27, "elastically_stable": true, "elastic_constants_GPa": {"C11": 184, "C12": 79.2, "C13": 40.8, "C33": 96.4, "C44": 39.3, "C14": -9.2}, "density_g_per_cm3": 3.18, "hydrostatic_bulk_modulus_GPa": 75.3, "bulk_modulus_bounds_GPa": [75.3, 87.4], "shear_modulus_bounds_GPa": [42.9, 46.5], "universal_anisotropy_index": 0.58, "bulk_over_shear_modulus": 1.82, "young_moduli_along_x_y_z_GPa": [140, 140, 83.8], "linear_compressibilities_along_x_y_z_per_TPa": [2.52, 2.52, 8.24], "longitudinal_sound_speed_km_per_s": 6.66, "transverse_sound_speed_km_per_s": 3.75, "mean_sound_speed_km_per_s": 4.17, "debye_temperature_K": 518, "minimum_lattice_thermal_conductivity_W_per_m_K": 1.4}, "measured": ["Measured on LiZr2(PO4)3 (phase not stated): density 3.14 g/cm³ (single crystal, directly measured density).", "Measured on LiZr2(PO4)3 (phase not stated): density 3.16 g/cm³ (single crystal, X-ray density, X-ray diffraction)."], "structure": {"cell": {"a": 8.852, "c": 21.896}, "sites": [["Li", "6b", 0, 0, 0], ["Zr", "12c", 0, 0, 0.1424], ["P", "18e", 0.2941, 0, 0.25], ["O", "36f", 0.0018, 0.1949, 0.307], ["O", "36f", 0.0205, 0.1906, 0.92]], "relaxed_in": "r²SCAN", "starting_structure": "a calculated one from the Materials Project"}, "ground_state": {"method": "r²SCAN", "program": "dft", "energy_above_hull_meV_per_atom": 18, "magnetic_order": "none"}, "notes_on_the_results": {"notes": ["The remaining notes are on the crystal's structure and ground state.", "The crystal lies 18 meV per atom above another structure of this formula, a measured one (COD 1520927) in space group P2_1/c."]}, "run_times": {"this_property": ["r²SCAN relaxation in a fixed cell for the elastic constants, 5 runs (36 atoms, 50 k-points): from 14 s (3 steps) to 32 s (6 steps) on 16 vCPUs (AMD EPYC), summing to 2.3 min."]}}